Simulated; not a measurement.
{"formula": "Sc6SnAs2S3", "space_group": "C2/m", "property": "Bader charges", "method": {"name": "r²SCAN, with Bader's analysis of the density", "program": "our DFT code", "known_error": "In our tests on over 100 crystals, our DFT code's and VASP's mean charges of an element differed by 0.01 e in the median, and by about 0.3 e at most, in perchlorates, where our DFT code's match a calculation with all the electrons."}, "notes": ["Sites are numbered by element in the order of the structure's list, and are given only where an element's atoms differ by 0.05 e or more.", "A Bader charge is not an oxidation state: in a salt it's usually smaller, and in an alloy it also counts how the atoms share the space.", "Our own script averages the atoms' charges, and gives any maximum of the density on a bond between two like atoms of a non-metal or metalloid to those atoms.", "Electrons between the atoms, as in an electride, count as an atom's unless the density has a maximum there.", "The values leave out spin–orbit coupling."], "values": {"mean_charges_e": {"Sc": 1.63, "Sn": -1.58, "As": -1.78, "S": -1.55}, "charges_of_unlike_sites_e": {"Sc1": 1.67, "Sc2": 1.64, "Sc3": 1.59}, "mean_basin_volumes_Å3": {"Sc": 11.2, "Sn": 33.4, "As": 29.6, "S": 26.5}}, "structure": {"cell": {"a": 16.765, "b": 3.802, "c": 7.722, "beta": 103.6}, "sites": [["Sc", "4i", 0.1692, 0, 0.5825], ["Sc", "4i", 0.1726, 0, 0.0865], ["Sc", "4i", 0.499, 0, 0.2677], ["Sn", "2a", 0, 0, 0], ["As", "4i", 0.3335, 0, 0.6667], ["S", "2c", 0, 0, 0.5], ["S", "4i", 0.333, 0, 0.1693]], "relaxed_in": "r²SCAN", "starting_structure": "a calculated one from the Alexandria database"}, "ground_state": {"method": "r²SCAN", "program": "our DFT code", "energy_above_hull_meV_per_atom": 63, "magnetic_order": "none"}, "run_times": {"this_property": ["Our DFT code, r²SCAN single point with Bader charges (12 atoms, 450 k-points): 20 s on 16 vCPUs (AMD EPYC)."]}}